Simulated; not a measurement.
{"formula": "Rb2LiAlBi2", "space_group": "Ibam", "property": "Seebeck coefficient against doping and temperature", "of": {"carriers": "electrons"}, "method": {"name": "Boltzmann equation at a constant relaxation time, on r²SCAN's bands with spin–orbit coupling and without rVV10", "program": "The DFT code and BoltzTraP2 26.3.1", "known_error": "In our tests on 18 doped crystals with gaps under 1 eV in r²SCAN, it missed 76 measured coefficients by 24 μV/K in the median, and nine in ten by under 100. Our checks add no k-points between the lines that a note describes, so a value can occasionally be off by several times what they show, above all where many bands cross near an edge, as in a supercell."}, "notes": ["The undoped values hang on the gap, and the coefficient above all on the assumption that electrons and holes have the same relaxation time. At 300 K they hold only for a perfect crystal, since a real one's defects can outnumber so few carriers.", "Each mass is that of one parabolic band with as many electrons and the same conductivity or Seebeck coefficient. Those are of the electrons alone, and count the undoped crystal's own among them.", "The values without an axis are for grains of all orientations side by side.", "While one sign of carrier conducts, the coefficient depends on how the relaxation time changes with energy, and not on its length. The second set of values has scattering in proportion to the density of states, which in doped crystals missed measurements by more, nearly always falling short, and sometimes had the wrong sign.", "The highest power factor is sought among the dopings of 10¹⁷ to 10²¹ per cm³ that give the coefficient the carriers' own sign, and leave the Fermi level within 0.5 eV of the gap.", "Doping only moves the Fermi level in the static crystal's bands, which is crude at 10²¹ per cm³. Phonon drag and polarons are left out, and whether the crystal can be so doped or so heated isn't calculated.", "The remaining notes are on the crystal's structure and ground state.", "The ground state's two gaps alone don't show whether spin–orbit coupling has inverted the bands.", "Without spin–orbit coupling, the gap in r²SCAN+rVV10 of a compound of Pb, Bi or Po can be far wider than the real one, as it is in PbTe and Bi₂Te₃.", "With spin–orbit coupling a gap in r²SCAN+rVV10 is usually too narrow, unless the bands are inverted, so it needn't be nearer the real one than the gap without."], "caution": "Some of these results are doubtful; see the notes after them.", "structure": {"cell": {"a": 6.965, "b": 16.6, "c": 6.958}, "sites": [["Rb", "8j", 0.2332, 0.17, 0], ["Li", "4a", 0, 0, 0.25], ["Al", "4b", 0.5, 0, 0.25], ["Bi", "8j", 0.2282, 0.4065, 0]], "relaxed_in": "r²SCAN+rVV10", "starting_structure": "a calculated one, made by putting other elements into a structure from the Materials Project or the Crystallography Open Database and relaxing it with the learned potential PET-OMat"}, "values": {"net_doping_per_cm3": [1e+18, 1e+19, 1e+20, 1e+21], "seebeck_coefficient_microvolt_per_K": {"300 K": [-213, -115, -154, -82], "600 K": [-493, -340, -243, -124], "900 K": [-122, -422, -306, -146]}, "seebeck_coefficient_with_scattering_by_density_of_states_microvolt_per_K": {"300 K": [-157, -30, 75, 27], "600 K": [-337, -158, -14, 68], "900 K": [-280, -254, -87, 32]}, "seebeck_coefficient_by_axis_microvolt_per_K": {"a": {"300 K": [-213, -116, -161, -74], "600 K": [-489, -342, -242, -114], "900 K": [-24, -396, -300, -137]}, "b": {"300 K": [null, null, -76, -71], "600 K": [null, -262, -165, -104], "900 K": [-420, -396, -246, -128]}, "c": {"300 K": [-216, -133, -175, -90], "600 K": [-525, -374, -267, -133], "900 K": [-143, -446, -325, -154]}}, "conductivity_over_relaxation_time_1e18_per_ohm_m_s": {"300 K": [0.25, 1.6, 5.7, 33], "600 K": [0.078, 0.68, 4.5, 31], "900 K": [0.2, 0.46, 3.7, 30]}, "conductivity_over_relaxation_time_by_axis_1e18_per_ohm_m_s": {"a": {"300 K": [0.26, 1.6, 5.8, 36], "600 K": [0.08, 0.69, 4.7, 32], "900 K": [0.24, 0.47, 3.8, 29]}, "b": {"300 K": [null, 1.3, 2.8, 9.4], "600 K": [null, 0.41, 2.0, 8.8], "900 K": [0.056, 0.19, 1.4, 8.3]}, "c": {"300 K": [0.29, 1.9, 8.4, 53], "600 K": [0.1, 0.92, 6.8, 53], "900 K": [0.31, 0.7, 6.0, 51]}}, "undoped_seebeck_coefficient_microvolt_per_K": {"300 K": -492, "600 K": -64, "900 K": -18}, "undoped_seebeck_coefficient_with_scattering_by_density_of_states_microvolt_per_K": {"300 K": -905, "600 K": -448, "900 K": -255}, "undoped_seebeck_coefficient_by_axis_microvolt_per_K": {"a": {"300 K": -338, "600 K": 55, "900 K": 77}, "b": {"300 K": null, "600 K": null, "900 K": -393}, "c": {"300 K": -380, "600 K": -38, "900 K": -37}}, "undoped_conductivity_over_relaxation_time_1e18_per_ohm_m_s": {"300 K": 3.4e-05, "600 K": 0.016, "900 K": 0.2}, "undoped_conductivity_over_relaxation_time_by_axis_1e18_per_ohm_m_s": {"a": {"300 K": 3.7e-05, "600 K": 0.02, "900 K": 0.25}, "b": {"300 K": null, "600 K": null, "900 K": 0.047}, "c": {"300 K": 4.2e-05, "600 K": 0.023, "900 K": 0.3}}, "undoped_carriers_of_each_sign_per_cm3": {"300 K": 99000000000000.0, "600 K": 1.1e+17, "900 K": 2.2e+18}, "fermi_level_above_the_conduction_band_bottom_eV": {"300 K": [0.02, 0.11, 0.2, 0.3], "600 K": [-0.12, 0.0, 0.13, 0.29], "900 K": [-0.23, -0.13, 0.05, 0.27]}, "conductivity_mass_in_electron_masses": {"300 K": [0.11, 0.17, 0.5, 0.86], "600 K": [0.37, 0.42, 0.62, 0.9], "900 K": [0.67, 0.68, 0.76, 0.95]}, "seebeck_mass_in_electron_masses": {"300 K": [0.11, 0.2, 1.4, 2.9], "600 K": [0.56, 0.7, 1.5, 2.3], "900 K": [1.4, 1.4, 1.7, 2.0]}, "highest_power_factor_over_relaxation_time_1e10_W_per_m_K2_s": {"300 K": 25, "600 K": 50, "900 K": 65}, "doping_at_that_power_factor_per_cm3": {"300 K": 6e+20, "600 K": 7e+20, "900 K": 8e+20}, "seebeck_coefficient_at_that_power_factor_microvolt_per_K": {"300 K": -111, "600 K": -149, "900 K": -167}, "gap_of_these_bands_eV": 0.54}, "ground_state": {"method": "r²SCAN+rVV10", "program": "dft", "energy_above_hull_meV_per_atom": 0, "magnetic_order": "none"}, "notes_on_the_results": {"notes": ["The undoped crystal's own electrons and holes change the coefficient by 10 μV/K or more up to 10¹⁸ per cm³ at 600 K and up to 10¹⁹ at 900 K, and the second set's often at heavier doping and lower temperature too. Those values hang on the gap, and on giving electrons and holes the same relaxation time. r²SCAN usually makes a gap too narrow. HSE06 gives these bands a gap of 0.55 eV.", "The bands have a gap of 0.54 eV, against a gap of 1.07 eV without spin–orbit coupling.", "Within 0.3 eV of their bottom, the conduction bands have minima at Γ (one valley), at a point near k = (0, 0.98, 0.28) (2 valleys, 0.21 eV higher), at a point near k = (0.52, 0.38, 0.43) (2 valleys, 0.22 eV higher) and at Γ (one valley, 0.24 eV higher). Here k is in the reciprocal axes of the conventional cell. Valleys with a barrier of under 15 meV between them count as one. Where two bands cross, the interpolation can make the crossing look like a valley.", "The sums count the calculated bands' states within 1.2 eV of the band edges, with BoltzTraP2's limit on the Fermi function's argument (fd._FD_XMAX) set to 60. For the second set, our script finds the mean squared velocity at each energy in bins of 0.005 meV, on up to eight randomly shifted k-meshes.", "BoltzTraP2 interpolated the bands from 343 k-points that symmetry leaves distinct, and misses further points near the edges by about 2 meV. The crystal's lattice planes lie up to 8.3 Å apart, so each k-point near a band edge was put on a line of 16 across the zone, at right angles to those planes. As a check, the sums were repeated with lines of half as many, and with a Fourier series that is smoother from one line to the next, each time with other random shifts. That changes the given tables of Seebeck coefficients and conductivities by 5% or less, with a coefficient's size taken as at least 86 μV/K and at most 500. Any that it changes by over 5%, or doesn't give, is null, as is an axis's coefficient wherever its conductivity is. So is any mass or power factor that rests on one, or itself changes by over 10%, or whose best doping isn't settled."]}, "run_times": {"this_property": ["r²SCAN single point, 2 runs (12 atoms): 8 s (32 k-points) and 10 s (120 k-points) on 4 vCPUs (Intel Xeon).", "r²SCAN single point with band energies (12 atoms, 32 k-points, bands at 60 k-points): 8 s on 16 vCPUs (Intel Xeon).", "r²SCAN single point with band energies, 2 runs (12 atoms, 32 k-points): 12 s (bands at 15 k-points) and 13 s (bands at 29 k-points) on 4 vCPUs (Intel Xeon).", "r²SCAN+SOC single point with band energies, 5 runs (12 atoms, 32 k-points): from 29 s (bands at 9 k-points) to 8.5 min (bands at 202 k-points) on 16 vCPUs (Intel Xeon), summing to 14 min.", "BoltzTraP2, band interpolation and Boltzmann transport, 3 runs (12 atoms, 6 bands): from 11 s (343 irreducible k-points) to 18 s (235 irreducible k-points) on 4 vCPUs (Intel Xeon), summing to 44 s.", "BoltzTraP2, band interpolation and search for valleys (12 atoms, 6 bands, 147 irreducible k-points): 5 s on 4 vCPUs (AMD EPYC).", "Together these used 3.8 vCPU-hours."]}}